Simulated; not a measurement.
{"formula": "VIr3", "space_group": "P6_3/mmc", "property": "relaxed structure and formation energy", "method": {"name": "r²SCAN", "program": "dft", "known_error": "On alloys and other crystals with few anions or none in our tests, it missed measured formation enthalpies by 0.05 eV per atom and volumes by 1.5% on average. Its competing phases and elements may have used any of our builds. Put on one zero, their energies agreed within 0.13 meV per atom in nine of ten, but about one magnetic run in fifty ended in another state."}, "notes": ["A learned potential took the relaxation's first steps, and DFT finished it. No distortion of lower symmetry was looked for, except any that an order of spins or orbitals brings, so the crystal may be unstable against one.", "The values with spin–orbit coupling rest on a further run, with no atom moved. All the others leave it out.", "The hull is built from a list of measured and predicted phases of these elements, in the same method. Most of those were relaxed by a learned potential and then loosely by DFT, which in a few left the potential's cell as it was.", "In our tests the cohesive energies of 22 transition metals missed by 0.4 eV per atom on average, and a compound carries its elements' errors in proportion.", "The states at the Fermi level are averaged over about 0.1 eV.", "The formation energy is relative to bcc V and fcc Ir.", "The relaxed crystal is itself among the listed phases, one from the Materials Project."], "values": {"formation_energy_eV_per_atom": -0.554, "energy_above_hull_meV_per_atom": 0, "cohesive_energy_eV_per_atom": 7.07, "band_gap_eV": 0.0, "states_at_fermi_level_per_eV_per_atom": 0.35, "unenhanced_sommerfeld_coefficient_mJ_per_K2_per_mol_of_atoms": 0.83, "density_g_per_cm3": 18.91, "volume_Å3_per_atom": 13.78, "magnetic_order": "none", "formation_energy_with_spin_orbit_eV_per_atom": -0.551, "band_gap_with_spin_orbit_eV": 0.0, "states_at_fermi_level_with_spin_orbit_per_eV_per_atom": 0.37, "dimensions_of_bonding": 3, "is_polar": false, "nearest_neighbours_Å": {"V–Ir": 2.67}, "neighbours": {"V": "12 Ir (6 at 2.67 and 6 at 2.71 Å) [anticuboctahedron]", "Ir": "4 V (2 at 2.67 and 2 at 2.71 Å) and 8 Ir (4 at 2.67, 2 at 2.70 and 2 at 2.73 Å) [anticuboctahedron]"}, "shortest_distances_of_other_pairs_Å": {"V–V": 3.81}, "lowest_mixture_of_other_formulas": [{"formula": "V3Ir7", "space_group": "C2/m", "share_of_atoms": 0.625, "formation_energy_eV_per_atom": -0.517, "structure_is_from": "Alexandria"}, {"formula": "VIr5", "space_group": "Cmmm", "share_of_atoms": 0.375, "formation_energy_eV_per_atom": -0.355, "structure_is_from": "Alexandria"}], "energy_above_that_mixture_meV_per_atom": -98}, "measured": ["Measured on VIr3 (Pm-3m): volume 13.85 Å³/atom (diffraction).", "Measured on VIr3 (Pm-3m): volume 13.83 Å³/atom (diffraction)."], "structure": {"cell": {"a": 5.425, "c": 4.324}, "sites": [["V", "2c", "1/3", "2/3", 0.25], ["Ir", "6h", 0.8325, 0.665, 0.25]], "relaxed_in": "r²SCAN", "before_relaxation": {"source": "a calculated one from the Materials Project", "space_group": "P6_3/mmc", "cell": {"a": 5.434, "c": 4.334}, "sites": [["V", "2c", "1/3", "2/3", 0.25], ["Ir", "6h", 0.8326, 0.6652, 0.25]]}}, "notes_on_the_results": {"notes": ["Another structure of this formula, one built by analogy in space group P6_3/mmc too but with its atoms arranged differently, lies 9 meV per atom above the crystal.", "Another structure of this formula, a measured one (COD 1538096) in space group Pm-3m, lies 19 meV per atom above the crystal.", "No lower state came from starting with parallel or opposed spins."]}, "run_times": {"relaxation_and_ground_state": ["The learned potential PET-OMat, first guess at the structure, which DFT may not use (8 atoms): 15 s on 4 vCPUs (AMD EPYC).", "r²SCAN single point, 8 runs (8 atoms): from 7 s (384 k-points, light settings) to 28 s (392 k-points, spin-polarised, light settings) on 4 vCPUs (Intel Xeon), summing to 2.1 min.", "r²SCAN single point, 4 runs (16 atoms, spin-polarised, light settings): from 12 s (196 k-points) to 29 s (192 k-points) on 16 vCPUs, summing to 75 s.", "r²SCAN relaxation (8 atoms, 441 k-points, 5 steps): 12 s on 4 vCPUs (Intel Xeon).", "r²SCAN single point with band energies (8 atoms, 576 k-points, bands at 166 k-points): 14 s on 4 vCPUs (Intel Xeon).", "r²SCAN single point with density of states (8 atoms, 189 k-points, 1,512-point k-mesh for the density of states): 12 s on 4 vCPUs (Intel Xeon).", "r²SCAN+SOC single point with density of states (8 atoms, 189 k-points, 1,512-point k-mesh for the density of states): 24 s on 16 vCPUs (Intel Xeon).", "Together these used 38 vCPU-minutes."]}}